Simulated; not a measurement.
{"formula": "Ir2VAl", "space_group": "P4/mmm", "property": "magnetic ground state among collinear orders", "method": {"name": "r²SCAN", "program": "dft", "known_error": "On metals of V to Ni other than oxides and halides in our tests, it told rightly whether a magnet has a net moment or is an antiferromagnet in 82 of 96, made strong magnets' net moments 14% too large on average, and gave moments to 13 of 22 that have no magnetic order. Its competing phases and elements may have used any of our builds. Put on one zero, their energies agreed within 0.13 meV per atom in nine of ten, but about one magnetic run in fifty ended in another state."}, "notes": ["The moments are spins alone, and a site's is that within a sphere whose radius is about 0.4 of its atom's shortest bond.", "The values with spin–orbit coupling rest on a further run, with no atom moved and the spins started along c. All the others leave it out.", "Plain r²SCAN's moments in the antiferromagnetic metals that we tested were about right where the measured ones are large, but 1 to 2 μB too high where those are about 2 μB or less. Plain r²SCAN also gives moments, small or large, to many metals that have no magnetic order."], "caution": "Some of these results are doubtful; see the notes after them.", "values": {"magnetic_order": "antiferromagnetic", "kind_of_order_is_decided_in_this_method": true, "net_moment_μB_per_formula_unit": 0.0, "site_moments_μB": {"V": [0.77, -0.77]}, "with_spin_orbit": {"sizes_of_spin_moments_μB": {"V": 0.75}}, "without_it_on_the_same_k_points": {"sizes_of_spin_moments_μB": {"V": 0.75}}, "list_of_orders": [{"order": "the ground state's order (spins opposed in half of the V–V pairs at 2.84 Å and none at 6.77 Å)", "energy_meV_per_magnetic_atom": -14.2}, {"order": "spins opposed in half of the V–V pairs at 2.84 Å and half at 6.77 Å", "energy_meV_per_magnetic_atom": -13.2}, {"order": "spins opposed in half of the V–V pairs at 2.84 Å and all at 6.77 Å", "energy_meV_per_magnetic_atom": -12.8}, {"order": "spins opposed in none of the V–V pairs at 2.84 Å and all at 6.77 Å", "energy_meV_per_magnetic_atom": -2.8}, {"order": "parallel spins", "energy_meV_per_magnetic_atom": 0}]}, "structure": {"cell": {"a": 2.837, "c": 6.77}, "sites": [["Ir", "2g", 0, 0, 0.2577], ["V", "1c", 0.5, 0.5, 0], ["Al", "1d", 0.5, 0.5, 0.5]], "relaxed_in": "r²SCAN", "starting_structure": "a calculated one from the Alexandria database"}, "ground_state": {"method": "r²SCAN", "program": "dft", "energy_above_hull_meV_per_atom": 10}, "notes_on_the_results": {"notes": ["By their coarse meshes of k-points, the list's energies can be several meV off.", "Spins are opposed in half of the V–V pairs at 2.84 Å and in half at 4.01 Å. The spins form (110) layers 2.0 Å apart, two up and two down.", "This is the lowest state found from ten collinear starts. The list's distances and energies, per V, are from rougher runs with fewer k-points, on the structure relaxed from parallel spins. With the two compared states relaxed and with the full k-points, this state lies 17.7 meV per V below parallel spins. The list leaves out the state without moments, which lies at +16.9.", "In its magnetic order, a distortion shifts atoms by up to 0.03 Å, which is averaged out in the structure that is given."]}}